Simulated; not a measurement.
{"formula": "Y2HfNi9", "space_group": "R-3m", "property": "magnetic ground state among collinear orders", "method": {"name": "r²SCAN", "program": "dft", "known_error": "On metals of V to Ni other than oxides and halides in our tests, it told rightly whether a magnet has a net moment or is an antiferromagnet in 82 of 96, made strong magnets' net moments 14% too large on average, and gave moments to 13 of 22 that have no magnetic order. Its competing phases and elements may have used any of our builds. Put on one zero, their energies agreed within 0.13 meV per atom in nine of ten, but about one magnetic run in fifty ended in another state."}, "notes": ["The moments are spins alone, and a site's is that within a sphere whose radius is about 0.4 of its atom's shortest bond.", "A label such as Ni1 counts that element's sites, in the structure's order.", "The values with spin–orbit coupling rest on a further run, with no atom moved and the spins started along c. All the others leave it out.", "Moments that are too large can reverse the polarisation's sign, as they do in iron.", "In our tests r²SCAN made most magnetic metals' net moments too large, a few by over half. A weak moment can be several times too large, and even a large one may not be real."], "caution": "Some of these results are doubtful; see the notes after them.", "values": {"magnetic_order": "ferromagnetic", "kind_of_order_is_decided_in_this_method": false, "net_moment_μB_per_formula_unit": 1.66, "magnetisation_T": 0.12, "site_moments_μB": {"Y": -0.04, "Hf": -0.07, "Ni1": 0.11, "Ni2": 0.29, "Ni3": 0.26}, "spin_polarisation_at_fermi_level_percent": -50, "with_spin_orbit": {"sizes_of_spin_moments_μB": {"Ni": {"from": 0.1, "to": 0.27}}, "net_spin_moment_μB_per_formula_unit": 1.48}, "without_it_on_the_same_k_points": {"sizes_of_spin_moments_μB": {"Ni": {"from": 0.1, "to": 0.28}}, "net_spin_moment_μB_per_formula_unit": 1.51}, "list_of_orders": [{"order": "parallel spins", "energy_meV_per_magnetic_atom": 0}, {"order": "spins opposed in all of the Ni3–Ni3 pairs at 4.42 Å", "energy_meV_per_magnetic_atom": 3.3}, {"order": "no moments", "energy_meV_per_magnetic_atom": 5.2}]}, "structure": {"cell": {"a": 4.845, "c": 24.175}, "sites": [["Y", "6c", 0, 0, 0.137], ["Hf", "3a", 0, 0, 0], ["Ni", "3b", 0, 0, 0.5], ["Ni", "6c", 0, 0, 0.3335], ["Ni", "18h", 0.1662, 0.8338, 0.2534]], "relaxed_in": "r²SCAN", "starting_structure": "a calculated one from the Alexandria database"}, "ground_state": {"method": "r²SCAN", "program": "dft", "energy_above_hull_meV_per_atom": 74}, "notes_on_the_results": {"notes": ["By their coarse meshes of k-points, the list's energies can be several meV off.", "The polarisation is averaged over about 0.1 eV, and is negative since it favours the minority spin.", "The magnetic order is undecided, since the lowest states are too close to rank with confidence. One of them has opposed spins and no net moment, and the values are for another. DFT often gives a metal weak moments that the real one lacks, so this one's may not be real.", "This is the lowest state found from eight collinear starts. The list's distances and energies, per magnetic atom, are from rougher runs with fewer k-points, on the structure relaxed from parallel spins. With the full k-points, and relaxed only where that promised a gain, the best other state lies 3.5 meV per magnetic atom higher. The atoms that count as magnetic here are 8/9 of the Ni."]}}